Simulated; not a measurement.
{"material": "amorphous La₂Hf₂O₇", "defect": "Ti in place of Hf", "method": "These results are calculated by density functional theory, in the hybrid HSE06 unless a key names another functional. The film is modelled by 6 periodic cells, with no surface, which were chosen from 8 for a low energy and a wide gap. First the learned potential PET-MAD-S 1.6 quenched them from the melt at about 80 K/ps, with springs to keep hot anions from pairing. r²SCAN then aged each by keeping whichever of over 100 local disturbances lowered it, and r²SCAN+rVV10 relaxed it to zero stress. Plain r²SCAN then relaxed its atoms once more. Each site is a random Hf atom of a cell. The film only relaxes about the defect, and isn't melted or annealed with it, so an impurity that was there during growth may be bonded otherwise. Our plane-wave PAW DFT code relaxed each charge at fixed volume and spin, first in r²SCAN (500 eV) from distorted starts and from the neighbouring charges' structures, and then in HSE06 (450 eV) from the best of those, at Γ. Spin–orbit coupling and zero-point motion are left out. Charged cells have Kumagai and Oba's correction, and vertical levels that of Gake et al., both in our own code, with the film's dielectric constants from perturbation theory in r²SCAN, at Γ in one to three of its cells.", "known_error": "In our tests, mostly on vacancies, H and main-group guests in oxides and nitrides, a site's thermodynamic level in HSE06 moved by 0.05 eV in VASP at the same structures (root mean square), by 0.2 in a cell four times as large, and by 0.2 with 60% more starts, which moved a mean of six sites by 0.1. Most hardly moved, and a few by 1 eV or more. Those starts moved HSE06's vertical levels by 0.4 eV, and formation energies in both HSE06 and r²SCAN by 0.2, apart from two sites in Si₃N₄. Where we compared them, HSE06's gaps of such cells lay from about 1.5 eV under measured ones (SiO₂ and AlN) to about 1 over (Nb₂O₅), so whether a level near an edge is in a real film's gap isn't settled.", "check_against_measurements": "In HSE06, eleven vertical levels in amorphous oxides were 0.9 eV from measured absorption, photoemission and detrapping energies (root mean square), which misses our bar of 0.6, though an absorption also has the attraction that these leave out. The error in a change was 1.2 eV, against 2.1 for predicting none. HSE06's thermodynamic levels in two silicate glasses failed against redox potentials in melts: under 80% of pairs were in order, and changes were worse than predicting none. A melt compensates each charge and these cells don't, and the errors follow the defect's charge, by about 1 eV for each unit.", "definitions": "A level is the Fermi level at which two relaxed charges are equal in energy, whatever barrier lies between them. A vertical level keeps the atoms of its first charge, and has no attraction between electron and hole. Each method's edges are its own highest filled and lowest empty levels of the same cell with nothing added. They can be tail states, and they and the film's own traps can lie on the miscoordinated atoms that a fast quench leaves. U is the level at which a charge gains an electron less that at which it loses one. It is given only at sites where every carrier is on or beside the defect, and the spin on the Ti changes in both steps with no bond between anions made or broken, so its mean needn't be the difference of the mean levels. A carrier counts as spread if under about half of it lies in a sphere of 15 atoms' volume. So small a cell can't hold a shallow, hydrogen-like state. A state with no unpaired electron is spin-restricted. Each method has its own state of each charge, which is the lowest that it found, except that one with a spread carrier has to be 0.7 eV lower to count, and one with a carrier trapped elsewhere 0.5 eV. Charges that weren't tried can be lower, as the film itself can trap further carriers. A bond is any contact within 0.45 Å of the covalent radii's sum that no third atom bridges at over 80°. Formation energies have the Fermi level at the method's own valence edge, and exchange atoms with ω-Ti and hcp Hf. They leave out what the glass itself gained, where undoing the defect shows a gain. If the Ti held all the change, its formal valence would be the charge plus 4.", "charges_tried": ["+1", "0", "−1", "−2"], "sites": 6, "levels": [{"charges": "+1/0", "above_valence_edge_in_hse06_ev": {"mean": 0.8, "standard_deviation": 0.17, "sites": 6}, "below_conduction_edge_in_hse06_ev": {"mean": 4.53, "standard_deviation": 0.18, "sites": 6}, "above_valence_edge_by_site_in_hse06_ev": [0.81, 0.74, 0.65, 0.64, 0.87, 1.08], "above_valence_edge_where_all_carriers_are_on_or_beside_the_defect_in_hse06_ev": {"mean": 0.78, "standard_deviation": 0.21, "sites": 4}, "above_valence_edge_in_r2scan_ev": {"mean": 0.08, "standard_deviation": 0.16, "sites": 6}, "notes_on_hse06": ["At 4 of the 6 sites the spin changes on the atoms beside the Ti, and hardly on the Ti itself.", "At 2 of the 6 sites a carrier lies mainly on the film's atoms beyond the defect's first neighbours at charge +1, in a trap that the film has anyway or that the defect made."]}, {"charges": "0/−1", "above_valence_edge_in_hse06_ev": {"mean": 3.96, "standard_deviation": 0.24, "sites": 6}, "below_conduction_edge_in_hse06_ev": {"mean": 1.37, "standard_deviation": 0.23, "sites": 6}, "above_valence_edge_by_site_in_hse06_ev": [3.71, 3.82, 4.31, 3.95, 3.8, 4.17], "above_valence_edge_in_r2scan_ev": {"mean": 3.43, "standard_deviation": 0.23, "sites": 6}}, {"charges": "−1/−2", "above_valence_edge_in_hse06_ev": {"mean": 4.83, "standard_deviation": 0.25, "sites": 6}, "below_conduction_edge_in_hse06_ev": {"mean": 0.5, "standard_deviation": 0.21, "sites": 6}, "above_valence_edge_by_site_in_hse06_ev": [4.85, 4.43, 5.05, 4.77, 4.79, 5.12], "above_valence_edge_where_all_carriers_are_on_or_beside_the_defect_in_hse06_ev": {"mean": 4.99, "standard_deviation": 0.18, "sites": 3}, "above_valence_edge_in_r2scan_ev": {"mean": 4.17, "standard_deviation": 0.33, "sites": 6}, "notes_on_hse06": ["At 3 of the 6 sites a carrier lies mainly on the film's atoms beyond the defect's first neighbours at charge −2, in a trap that the film has anyway or that the defect made."]}], "vertical_levels": [{"from_charge": "+1", "to_charge": "0", "above_valence_edge_in_hse06_ev": {"mean": 2.52, "standard_deviation": 0.3, "sites": 4}, "below_conduction_edge_in_hse06_ev": {"mean": 2.8, "standard_deviation": 0.36, "sites": 4}, "above_valence_edge_by_site_in_hse06_ev": [null, 2.71, 2.43, 2.14, null, 2.8], "notes_on_hse06": ["At 2 of the 6 sites there is no value, as a carrier lay away from the defect, the orbital nearest the gap wasn't the defect's, the changed state wasn't found on it, or a calculation failed. The mean leaves such sites out."]}, {"from_charge": "0", "to_charge": "+1", "above_valence_edge_in_hse06_ev": {"mean": -0.25, "sites": 1}, "below_conduction_edge_in_hse06_ev": {"mean": 5.61, "sites": 1}, "above_valence_edge_by_site_in_hse06_ev": [null, null, null, null, null, -0.25], "notes_on_hse06": ["At 5 of the 6 sites there is no value, as a carrier lay away from the defect, the orbital nearest the gap wasn't the defect's, the changed state wasn't found on it, or a calculation failed. The mean leaves such sites out.", "At 1 of the 6 sites it lies within the valence band."]}, {"from_charge": "0", "to_charge": "−1", "above_valence_edge_in_hse06_ev": {"mean": 5.17, "standard_deviation": 0.23, "sites": 5}, "below_conduction_edge_in_hse06_ev": {"mean": 0.16, "standard_deviation": 0.15, "sites": 5}, "above_valence_edge_by_site_in_hse06_ev": [4.9, 4.98, null, 5.3, 5.27, 5.42], "notes_on_hse06": ["At 1 of the 6 sites there is no value, as a carrier lay away from the defect, the orbital nearest the gap wasn't the defect's, the changed state wasn't found on it, or a calculation failed. The mean leaves such sites out.", "At 1 of the 6 sites it lies within the conduction band."]}, {"from_charge": "−1", "to_charge": "0", "above_valence_edge_in_hse06_ev": {"mean": 2.62, "standard_deviation": 0.16, "sites": 6}, "below_conduction_edge_in_hse06_ev": {"mean": 2.71, "standard_deviation": 0.2, "sites": 6}, "above_valence_edge_by_site_in_hse06_ev": [2.54, 2.63, 2.64, 2.6, 2.41, 2.9]}, {"from_charge": "−2", "to_charge": "−1", "above_valence_edge_in_hse06_ev": {"mean": 3.86, "standard_deviation": 0.23, "sites": 3}, "below_conduction_edge_in_hse06_ev": {"mean": 1.52, "standard_deviation": 0.29, "sites": 3}, "above_valence_edge_by_site_in_hse06_ev": [null, null, 4.02, null, 3.6, 3.98], "notes_on_hse06": ["At 3 of the 6 sites there is no value, as a carrier lay away from the defect, the orbital nearest the gap wasn't the defect's, the changed state wasn't found on it, or a calculation failed. The mean leaves such sites out."]}], "u_by_charge_in_hse06_ev": {"−1": {"mean": 0.89, "standard_deviation": 0.13, "sites": 3}}, "states_in_hse06": [{"charge": "+1", "sites_by_where_its_carriers_lie": {"on or beside the defect": 4, "some trapped elsewhere in the film": 2}, "sites_where_it_is_the_lowest_of_the_charges_tried_somewhere_in_the_gap": 6, "sites_by_unpaired_electrons": {"1": 6}, "sites_by_element_with_most_spin": {"O": 6}, "the_guests_spin_and_bonds_are_of": "the 4 of these sites with no carrier elsewhere", "spin_on_the_added_Ti_where_the_state_has_unpaired_electrons": {"mean": -0.02, "standard_deviation": 0.02, "sites": 4}, "bonds_of_the_added_Ti": {"O": {"mean_number": 5.5, "mean_length_angstrom": 1.96}}, "formation_energy_in_r2scan_ev": {"mean": 0.99, "standard_deviation": 0.21, "sites": 6}}, {"charge": "0", "sites_where_it_is_the_lowest_of_the_charges_tried_somewhere_in_the_gap": 6, "sites_by_unpaired_electrons": {"0": 6}, "bonds_of_the_added_Ti": {"O": {"mean_number": 5.5, "mean_length_angstrom": 1.96}}, "formation_energy_in_r2scan_ev": {"mean": 1.07, "standard_deviation": 0.33, "sites": 6}}, {"charge": "−1", "sites_by_where_its_carriers_lie": {"on or beside the defect": 6}, "sites_where_it_is_the_lowest_of_the_charges_tried_somewhere_in_the_gap": 6, "sites_by_unpaired_electrons": {"1": 6}, "sites_by_element_with_most_spin": {"Ti": 6}, "spin_on_the_added_Ti_where_the_state_has_unpaired_electrons": {"mean": 0.86, "standard_deviation": 0.03, "sites": 6}, "bonds_of_the_added_Ti": {"O": {"mean_number": 5.5, "mean_length_angstrom": 2.07}}, "formation_energy_in_r2scan_ev": {"mean": 4.5, "standard_deviation": 0.37, "sites": 6}}, {"charge": "−2", "sites_by_where_its_carriers_lie": {"some trapped elsewhere in the film": 3, "on or beside the defect": 3}, "sites_where_it_is_the_lowest_of_the_charges_tried_somewhere_in_the_gap": 6, "sites_by_unpaired_electrons": {"2": 5, "0": 1}, "sites_by_element_with_most_spin": {"Ti": 5}, "the_guests_spin_and_bonds_are_of": "the 3 of these sites with no carrier elsewhere", "spin_on_the_added_Ti_where_the_state_has_unpaired_electrons": {"mean": 1.56, "standard_deviation": 0.04, "sites": 2}, "bonds_of_the_added_Ti": {"O": {"mean_number": 5.3, "mean_length_angstrom": 2.15}}, "formation_energy_in_r2scan_ev": {"mean": 8.66, "standard_deviation": 0.54, "sites": 6}}], "film": {"cells": 6, "atoms_in_a_cell": {"Hf": 20, "La": 20, "O": 70}, "atoms_of_all_its_cells_by_number_of_bonds_in_r2scan": {"Hf": {"5": 11, "6": 97, "7": 12}, "La": {"5": 4, "6": 22, "7": 49, "8": 41, "9": 4}, "O": {"2": 1, "3": 117, "4": 283, "5": 19}}, "density_in_r2scan_rvv10_g_per_cm3": 7.65, "static_dielectric_constant_in_r2scan": 21.95, "electronic_dielectric_constant_in_r2scan": 4.19, "gap_in_hse06_ev": 5.33, "gap_in_r2scan_ev": 4.24, "cells_found_to_trap_one_hole_stably_with_nothing_added_in_hse06": "6 of 6", "level_of_that_hole_above_valence_edge_in_hse06_ev": {"mean": 0.78, "standard_deviation": 0.09, "sites": 6}, "cells_found_to_trap_one_electron_stably_with_nothing_added_in_hse06": "6 of 6", "level_of_that_electron_above_valence_edge_in_hse06_ev": {"mean": 4.6, "standard_deviation": 0.2, "sites": 6}}, "run_times": ["a batch of r²SCAN relaxations in our DFT code, 100 runs (110 atoms): 16 to 1,551 s each on 16 vCPUs (AMD EPYC).", "a batch of HSE06 relaxations in our DFT code, 44 runs (110 atoms): 68 to 1,963 s each on 16 vCPUs (AMD EPYC).", "a batch of HSE06 single points in our DFT code, 6 runs (110 atoms): 228 to 722 s each on 16 vCPUs (AMD EPYC)."]}